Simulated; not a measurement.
{"formula": "K2Mn(SO4)F3", "space_group": "P2_1/c", "property": "refractive index and optical absorption", "method": {"name": "r²SCAN+U by independent particles, moved to HSE06's gap, without excitons, local fields, phonons or spin–orbit coupling", "program": "dft", "known_error": "We have no test on magnets, and in our tests on 54 other crystals with direct gaps over 1.2 eV, it missed the refractive index measured below the gap by 3% on average."}, "notes": ["In a magnet one shift for all transitions is crude, and those within an ion's own shell, which colour many such crystals, are missing.", "The onsets share the error of HSE06's gap. In our tests on 44 magnetic insulators of 3d metals, HSE06 missed the measured gap, mostly an edge of absorption, by 0.7 eV on average, and was usually too wide.", "Coordinates of k are in the reciprocal axes of the conventional cell.", "The remaining notes are on the crystal's structure and ground state.", "In our tests on oxides, the gap in r²SCAN with a U missed measured ones by 0.5 eV on average, and was about as often too wide as too narrow.", "r²SCAN+U can choose the wrong magnetic order, or give one to a crystal that really has none."], "caution": "Some of these results are doubtful; see the notes after them.", "structure": {"cell": {"a": 7.238, "b": 10.766, "c": 8.488, "beta": 92.47}, "sites": [["K", "4e", 0.1892, 0.1913, 0.3285], ["K", "4e", 0.3053, 0.6914, 0.8264], ["Mn", "2a", 0, 0, 0], ["Mn", "2b", 0.5, 0, 0], ["S", "4e", 0.2505, 0.0009, 0.6871], ["O", "4e", 0.1099, 0.063, 0.7836], ["O", "4e", 0.1673, 0.6, 0.0939], ["O", "4e", 0.3423, 0.0942, 0.5935], ["O", "4e", 0.3926, 0.5605, 0.3004], ["F", "4e", 0.0276, 0.6629, 0.4462], ["F", "4e", 0.2388, 0.4984, 0.6109], ["F", "4e", 0.4769, 0.1629, 0.938]], "relaxed_in": "r²SCAN+U (U = 1.7 eV on Mn)", "starting_structure": "a calculated one from the Materials Project"}, "values": {"refractive_index_at_long_wavelengths": 1.54, "electronic_permittivity": 2.37, "refractive_index_at_589_nm": 1.56, "refractive_index_at_589_nm_by_polarisation": {"at 28° from a": 1.51, "along b": 1.56, "at 31° from c": 1.59}, "birefringence_at_long_wavelengths": 0.063, "birefringence_at_589_nm": 0.075, "abbe_number": 44, "onset_of_direct_absorption_at_1_per_μm_eV": 4.46, "onset_above_band_gap_eV": 0.93, "onset_of_direct_absorption_at_10_per_μm_eV": 4.67, "direct_absorption_at_589_nm_per_μm": 0, "efficiency_of_an_ideal_solar_cell_0.5_μm_thick_by_direct_absorption_percent": 0.2}, "ground_state": {"method": "r²SCAN+U", "program": "dft", "energy_above_hull_meV_per_atom": 0, "magnetic_order": "ferrimagnetic"}, "notes_on_the_results": {"notes": ["Every transition is moved up by 1.65 eV, which makes the least direct gap 3.62 eV, as in HSE06. The band gap in HSE06 is 3.53 eV, and without phonons nothing is absorbed between the two.", "The transition across r²SCAN+U's least direct gap, at the zone-boundary point k = (0.5, 0, 0), is forbidden or nearly so: its Kane energy 2|p|²/m is under 0.01 eV. No transition at that point up to 3.0 eV higher has a mean Kane energy of 1 eV.", "Direct absorption that is under 1 per μm, but can still matter in a thick piece, begins at the least direct gap of 3.62 eV.", "Some polarisation reaches 1 per μm at 3.66 eV, but from 3.74 to 4.43 eV none does, and only at 4.67 eV do they all. The first polarisation lies nearly perpendicular to the bc plane and the last at 31° from a, 40° apart. In between, the strongest absorption falls back to 0.00 per μm, at 3.90 eV.", "Up to 11 eV, the mean ε₂, smoothed by 0.1 eV, has 6 peaks, of which the lowest in energy and the most prominent are 0.84 at 4.7 eV, 1.3 at 7.4 eV, 0.90 at 8.9 eV and 1.4 at 10.3 eV.", "A weaker band lies below the main absorption, and the onset at 1 per μm may be either's.", "The remaining notes are on the crystal's structure and ground state.", "Its opposed Mn moments are equal, as in an antiferromagnet, and it counts as ferrimagnetic only because no symmetry relates their sites."]}, "run_times": {"this_property": ["HSE06 single point with band energies (44 atoms, 12 k-points, bands at 6 k-points, spin-polarised): 76 s on 32 vCPUs (AMD EPYC).", "r²SCAN+U single point with independent-particle optics (44 atoms, 60 k-points, 326 bands, k·p interpolation between the k-points, spin-polarised): 3.1 min on 16 vCPUs (AMD EPYC).", "r²SCAN+U single point with independent-particle optics (44 atoms, 60 k-points, 1 k-point for the optics, 84 empty bands, spin-polarised): 2.5 min on 16 vCPUs (AMD EPYC).", "Together these used 2.2 vCPU-hours."]}}